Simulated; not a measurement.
{"formula": "TbCu(SO4)(OH)3", "space_group": "Pnma", "property": "refractive index and optical absorption", "method": {"name": "r²SCAN by independent particles, moved to HSE06's gap, without excitons, local fields, phonons or spin–orbit coupling", "program": "our DFT code", "known_error": "We have no test on magnets or with 4f electrons held in the core, and in our tests on 54 other crystals with direct gaps over 1.2 eV, it missed the refractive index measured below the gap by 3% on average."}, "notes": ["The onsets share the error of HSE06's gap. In our tests on nine magnetic oxides of copper, HSE06's gap was always wider than the measured one, by 1.4 eV on average.", "Coordinates of k are in the reciprocal axes of the conventional cell.", "The remaining notes are on the crystal's structure and ground state.", "Tb is calculated as trivalent, with its 4f electrons held in the core, so their moment and levels are left out. Its PAW file is pslibrary's, regenerated with an added f projector that was set by agreement with VASP.", "Tb's filled 4f level can really lie above the anions' bands, and narrow the gap greatly.", "r²SCAN can choose the wrong magnetic order, or give one to a crystal that really has none."], "caution": "Some of these results are doubtful; see the notes after them.", "structure": {"cell": {"a": 14.09, "b": 6.174, "c": 6.322}, "sites": [["Tb", "4c", 0.081, 0.25, 0.4356], ["Cu", "4a", 0, 0, 0], ["H", "4c", 0.1325, 0.25, -0.0414], ["H", "8d", 0.1012, 0.5719, 0.719], ["S", "4c", 0.3064, 0.25, 0.7312], ["O", "4c", 0.0801, 0.25, 0.0591], ["O", "4c", 0.2021, 0.25, 0.6988], ["O", "4c", 0.3575, 0.25, 0.5284], ["O", "8d", 0.0383, 0.512, 0.6999], ["O", "8d", 0.169, 0.5556, 0.3569]], "relaxed_in": "r²SCAN", "starting_structure": "a measured one from the Crystallography Open Database"}, "values": {"refractive_index_at_long_wavelengths": 1.64, "electronic_permittivity": 2.7, "refractive_index_at_589_nm": 1.66, "refractive_index_at_589_nm_by_polarisation": {"along a": 1.63, "along b": 1.66, "along c": 1.67}, "birefringence_at_long_wavelengths": 0.033, "birefringence_at_589_nm": 0.037, "abbe_number": 65, "onset_of_direct_absorption_at_1_per_μm_eV": 4.85, "onset_above_band_gap_eV": 0.7, "onset_of_direct_absorption_at_10_per_μm_eV": 5.54, "direct_absorption_at_589_nm_per_μm": 0, "efficiency_of_an_ideal_solar_cell_0.5_μm_thick_by_direct_absorption_percent": 0.0}, "ground_state": {"method": "r²SCAN", "program": "our DFT code", "energy_above_hull_meV_per_atom": 2, "magnetic_order_without_4f_moments": "ferromagnetic", "kind_of_order_is_decided_in_this_method": false}, "notes_on_the_results": {"notes": ["Every transition is moved up by 2.72 eV, which makes the least direct gap 4.76 eV, as in HSE06. The band gap in HSE06 is 4.15 eV, and without a phonon or the flip of a spin nothing is absorbed between the two.", "The transition across r²SCAN's least direct gap, at the zone-boundary point k = (0, 0, 0.5), is forbidden or nearly so: its Kane energy 2|p|²/m is under 0.01 eV. The first transition at that point whose mean Kane energy is 1 eV or more lies 2.85 eV higher.", "Some polarisation reaches 1 per μm at 4.82 eV, but from 5.16 to 5.48 eV none does, and only at 5.53 eV do they all. By axis, it is first reached at 5.48 eV along a, 4.82 eV along b and 4.99 eV along c. In between, the strongest absorption falls back to 0.00 per μm, at 5.34 eV.", "Up to 12 eV, the mean ε₂, smoothed by 0.1 eV, has 5 peaks, of which the lowest in energy and the most prominent are 0.72 at 5.6 eV, 0.49 at 6.9 eV, 0.83 at 7.6 eV and 2.5 at 11.4 eV.", "The shift exceeds the gap that it corrects, so the strength of the absorption near the edge is uncertain. Where that absorption is strong, the index is uncertain too, even at long wavelengths. In a magnet one shift for all transitions is crude, and those within an ion's own shell, which colour many such crystals, are missing. The 4f electrons of Tb are held in the core, so every transition from or to them is missing, and the real crystal can absorb light below these onsets.", "A weaker band lies below the main absorption, and the onset at 1 per μm may be either's.", "The remaining notes are on the crystal's structure and ground state.", "The magnetic order is undecided, since the lowest states are too close to rank with confidence.", "Without a U, the gap in r²SCAN of a compound with moments on an open d shell can be several times too narrow."]}, "run_times": {"this_property": ["Our DFT code, HSE06 single point with band energies (52 atoms, 18 k-points, bands at 6 k-points, spin-polarised): 13 min on 32 vCPUs (AMD EPYC).", "Our DFT code, r²SCAN single point with independent-particle optics (52 atoms, 72 k-points, 314 bands, k·p interpolation between the k-points, spin-polarised): 2.0 min on 16 vCPUs (AMD EPYC).", "Our DFT code, r²SCAN single point with independent-particle optics (52 atoms, 72 k-points, 1 k-point for the optics, 89 empty bands, spin-polarised): 97 s on 16 vCPUs (AMD EPYC).", "Together these used 7.7 vCPU-hours."]}}